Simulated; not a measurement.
{"formula": "Co2Ni5Rh4", "space_group": "C2/m", "property": "orbital make-up of the electronic states", "method": {"name": "r²SCAN, with Löwdin's projections of the states", "program": "our DFT code", "known_error": "In our tests on 61 crystals, our DFT code and VASP agreed within 0.05 eV on a centre and 1 point on a share nine times in ten, but another choice of orbitals often changes a share by 10 to 60% of itself, and typically moves a centre by 0.1 eV, or by 0.3 for an early metal's d and 0.7 for a metal's p."}, "notes": ["Our DFT code projects the states on free atoms' orbitals, made orthogonal by Löwdin's method, and our own script averages over energy, so counts and shares are approximate.", "A shell's centre is the mean energy of the middle 80% of its filled states, over all its element's atoms, and its marks are the means around their 10% and 90% points. Its count includes its share of the bonds, so a formally empty shell has one too.", "Energies are from the Fermi level, and states are counted down to −12 eV. A shell may have gaps between its marks, so its centre is a mean and needn't be a level. Weight in a distant band can pull a mark far out, and the centre too.", "Densities of states are of both spins, and are converged to about 5%, except beside narrow peaks and in dips. Those at the Fermi level are averaged over about 0.1 eV, so beside a steep edge they take in its tail.", "The rest of the states lies in shells that aren't named, such as most elements' outer s, or in no orbital, as between the atoms. Most metals' empty p shells aren't projected on, so their neighbours' counts and shares take in part of that weight.", "The remaining notes are on the crystal's structure and ground state.", "r²SCAN puts the magnetic metals Cr, Fe and Co too low in energy beside many of their compounds, so one that has been made can seem unstable, most of all where that element is among its competing phases.", "r²SCAN can give a metal moments that are too large, or that the real one lacks, and can choose the wrong order."], "caution": "The crystal's structure or ground state is in some doubt; see the notes after the results.", "values": {"filled_shells": {"Co 3d": {"electrons_per_atom": 7.7, "centre_eV": -2.95, "lower_mark_eV": -5.1, "upper_mark_eV": -0.8}, "Ni 3d": {"electrons_per_atom": 8.7, "centre_eV": -2.31, "lower_mark_eV": -4.3, "upper_mark_eV": -0.8}, "Rh 4d": {"electrons_per_atom": 8.3, "centre_eV": -3.1, "lower_mark_eV": -5.4, "upper_mark_eV": -0.7}}, "states_at_the_fermi_level_per_eV_per_atom": 0.84, "mean_states_per_eV_per_atom_in_ranges_from_the_fermi_level": {"−1.5 to 0 eV": 1.52, "−0.3 to 0 eV": 0.93, "0 to 0.3 eV": 0.99, "0 to 1.5 eV": 0.9}, "shares_at_the_fermi_level_percent": {"Ni 3d": 40, "Rh 4d": 33, "Co 3d": 19, "the rest": 9}, "states_at_the_fermi_level_per_eV_per_atom_of_its_element": {"Co 3d": 0.86, "Ni 3d": 0.73, "Rh 4d": 0.76}}, "structure": {"cell": {"a": 16.834, "b": 2.598, "c": 6.283, "beta": 106.08}, "sites": [["Co", "4i", 0.2731, 0, 0.1801], ["Ni", "2a", 0, 0, 0], ["Ni", "4i", 0.0936, 0, 0.734], ["Ni", "4i", 0.1847, 0, 0.4699], ["Rh", "4i", 0.3591, 0, 0.9044], ["Rh", "4i", 0.4529, 0, 0.6329]], "relaxed_in": "r²SCAN", "starting_structure": "a calculated one from the Alexandria database"}, "ground_state": {"method": "r²SCAN", "program": "our DFT code", "energy_above_hull_meV_per_atom": 38, "magnetic_order": "ferromagnetic"}, "notes_on_the_results": {"notes": ["Within 1.5 eV of the Fermi level the density of states, per eV and atom and averaged over about 0.1 eV, is highest (2.12) at −1.45 eV. Within 1.5 eV of the Fermi level it is lowest (0.34) at the upper end of that range.", "The remaining notes are on the crystal's structure and ground state.", "The ground state leaves out spin–orbit coupling, which is strong on Rh, and can change or remove the moments, and with them the order and any gap."]}, "run_times": {"this_property": ["Our DFT code, r²SCAN single point with density of states (11 atoms, 1,176 k-points, 6,875-point k-mesh for the density of states, spin-polarised): 8.1 min on 16 vCPUs (Intel Xeon)."]}}